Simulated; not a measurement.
{"formula": "WMo3Te6Se2", "space_group": "P-6m2", "property": "effective masses", "method": {"name": "r²SCAN+rVV10 without spin–orbit coupling or phonons, as the bare bands' conductivity masses, averaged over each edge's carriers at 300 K", "program": "The DFT code and BoltzTraP2 26.3.1", "known_error": "In our tests against HSE06 with spin–orbit coupling, r²SCAN's mean masses were 8% off for the electrons of 12 semiconductors and 13% off for the holes of nine, which were mostly too light."}, "notes": ["A carrier's mass is the harmonic mean over directions.", "The distance to the next band is the least at one k-point, among the states within 0.1 eV of the edge.", "Spin–orbit coupling on its heavy atoms can change the masses markedly.", "Values are capped at 50 mₑ. A heavier mass is only rough, and the interpolation's noise can make it far too light.", "The remaining notes are on the crystal's structure and ground state.", "Without spin–orbit coupling, a narrow gap in r²SCAN+rVV10 of a compound of Sb, Te, Hg or Tl can be too wide as well as too narrow."], "values": {"electron_mass_mₑ": 0.46, "electron_masses_by_direction_mₑ": {"in the ab plane": 0.31, "along c": "over 50"}, "electron_density_of_states_mass_mₑ": 0.94, "effective_density_of_conduction_states_at_300_K_per_cm3": 2.3e+19, "conduction_bottom_at": "K", "distance_to_the_next_conduction_band_eV": 0.69, "hole_mass_mₑ": 1.2, "hole_masses_by_direction_mₑ": {"in the ab plane": 0.8, "along c": 49}, "hole_density_of_states_mass_mₑ": 2.1, "effective_density_of_valence_states_at_300_K_per_cm3": 7.4e+19, "valence_top_at": "Γ", "distance_to_the_next_valence_band_eV": 0.07}, "structure": {"cell": {"a": 3.474, "c": 27.917}, "sites": [["W", "1a", 0, 0, 0], ["Mo", "1b", 0, 0, 0.5], ["Mo", "2h", "1/3", "2/3", 0.2434], ["Te", "2g", 0, 0, 0.1783], ["Te", "2g", 0, 0, 0.3086], ["Te", "2h", "1/3", "2/3", 0.4348], ["Se", "2h", "1/3", "2/3", 0.0576]], "relaxed_in": "r²SCAN+rVV10", "starting_structure": "a calculated one from the Alexandria database"}, "ground_state": {"method": "r²SCAN+rVV10", "program": "dft", "energy_above_hull_meV_per_atom": 27, "magnetic_order": "none"}, "notes_on_the_results": {"notes": ["Electrons, whose edge lies at K: 0.31 mₑ in the ab plane and over 100000 along c, with a harmonic mean of 0.46. Their density-of-states mass, with all bands and valleys, is 0.94 mₑ. At the edge's own wavevector, the next band lies 0.77 eV higher. Among the states within 0.1 eV of the edge, that vertical distance falls to about 0.69 eV.", "The valence band comes within 0.02 eV of its top at K too."]}, "run_times": {"this_property": ["r²SCAN+rVV10 single point with band energies, 5 runs (12 atoms, 162 k-points): from 11 s (bands at 38 k-points) to 50 s (bands at 320 k-points) on 16 vCPUs (AMD EPYC), summing to 2.2 min.", "r²SCAN+rVV10 single point with band energies (12 atoms, 162 k-points, bands at 1 k-point): 22 s on 4 vCPUs (AMD EPYC).", "BoltzTraP2, band interpolation and Boltzmann transport (12 atoms, 5 bands, 123 irreducible k-points): 4 s on 4 vCPUs (AMD EPYC).", "Together these used 37 vCPU-minutes."]}}